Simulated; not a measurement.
{"formula": "CrAlB", "space_group": "Cmcm", "property": "relaxed structure and formation energy", "method": {"name": "r²SCAN", "program": "dft", "known_error": "On alloys and other crystals with few anions or none in our tests, it missed measured formation enthalpies by 0.05 eV per atom and volumes by 1.5% on average. Its competing phases and elements may have used any of our builds. Put on one zero, their energies agreed within 0.13 meV per atom in nine of ten, but about one magnetic run in fifty ended in another state."}, "notes": ["A learned potential took the relaxation's first steps, and DFT finished it. No distortion of lower symmetry was looked for, except any that an order of spins or orbitals brings, so the crystal may be unstable against one.", "The hull is built from a list of measured and predicted phases of these elements, in the same method. Most of those were relaxed by a learned potential and then loosely by DFT, which in a few left the potential's cell as it was.", "In our tests the cohesive energies of 22 transition metals missed by 0.4 eV per atom on average, and a compound carries its elements' errors in proportion.", "The states at the Fermi level are averaged over about 0.1 eV.", "Our list of phases has no other structure of this formula, so none was compared.", "r²SCAN puts the magnetic metals Cr, Fe and Co too low in energy beside many of their compounds, so one that has been made can seem unstable, most of all where that element is among its competing phases. In our tests, the formation energies of CoSb, Co₂P, Zr₂Co, HfCo₂, FeGe, FeSi and Cr₃Si lay about 0.1 to 0.2 eV per atom above measured ones, but those of Pt's alloys with Cr or Fe (CrPt₃, FePt, FePt₃ and Fe₃Pt) lay about as far below."], "values": {"formation_energy_eV_per_atom": -0.326, "energy_above_hull_meV_per_atom": 1, "cohesive_energy_eV_per_atom": 4.75, "band_gap_eV": 0.0, "states_at_fermi_level_per_eV_per_atom": 0.27, "unenhanced_sommerfeld_coefficient_mJ_per_K2_per_mol_of_atoms": 0.64, "density_g_per_cm3": 4.91, "volume_Å3_per_atom": 10.12, "magnetic_order": "none", "dimensions_of_bonding": 3, "is_polar": false, "nearest_neighbours_Å": {"B–B": 1.73, "Al–B": 2.19, "Cr–B": 2.2}, "neighbours": {"Cr": "6 B (2 at 2.20 and 4 at 2.21 Å), 4 Al at 2.57 Å and 6 Cr (2 at 2.75, 2 at 2.95 and 2 at 2.98 Å)", "Al": "1 B at 2.19 Å, 4 Cr at 2.57 Å and 4 Al at 2.65 Å", "B": "2 B at 1.73 Å (117° apart), 1 Al at 2.19 Å and 6 Cr (2 at 2.20 and 4 at 2.21 Å)"}, "lowest_mixture_of_other_formulas": [{"formula": "Cr2AlB2", "space_group": "Cmmm", "share_of_atoms": 0.833, "formation_energy_eV_per_atom": -0.391, "structure_is_from": "the Materials Project"}, {"formula": "Al", "share_of_atoms": 0.167}], "energy_above_that_mixture_meV_per_atom": 1}, "structure": {"cell": {"a": 2.983, "b": 13.81, "c": 2.947}, "sites": [["Cr", "4c", 0, 0.084, 0.25], ["Al", "4c", 0, 0.3085, 0.25], ["B", "4c", 0, 0.4673, 0.25]], "relaxed_in": "r²SCAN", "before_relaxation": {"source": "a calculated one, made by putting other elements into a structure from the Materials Project or the Crystallography Open Database and relaxing it with the learned potential PET-OMat", "space_group": "Cmcm", "cell": {"a": 3.001, "b": 13.885, "c": 2.965}, "sites": [["Cr", "4c", 0, 0.0839, 0.25], ["Al", "4c", 0, 0.3082, 0.25], ["B", "4c", 0, 0.4674, 0.25]]}}, "notes_on_the_results": {"notes": ["The formation energy is relative to antiferromagnetic bcc Cr, fcc Al and α-rhombohedral B.", "The relaxed crystal is itself among the listed phases, one built by analogy with a form of MoAlB.", "No lower state came from starting with parallel or opposed spins.", "It has no gap, as the valence and conduction bands overlap, by at least 0.34 eV."]}, "run_times": {"relaxation_and_ground_state": ["The learned potential PET-OMat, first guess at the structure, which DFT may not use (6 atoms): 7 s on 4 vCPUs (AMD EPYC).", "r²SCAN single point, 16 runs: from 4 s (6 atoms, 576 k-points, light settings) to 30 s (6 atoms, 560 k-points, spin-polarised, light settings) on 4 vCPUs, summing to 2.7 min.", "r²SCAN single point, 3 runs (12 atoms, spin-polarised, light settings): from 5 s (280 k-points) to 6 s (240 k-points) on 16 vCPUs, summing to 16 s.", "r²SCAN single point (12 atoms, 240 k-points, spin-polarised, light settings): 3 s on one H100 GPU.", "r²SCAN relaxation, 3 runs (6 atoms): from 6 s (640 k-points, 6 steps) to 77 s (560 k-points, spin-polarised, 8 steps) on 4 vCPUs, summing to 1.8 min.", "r²SCAN single point with band energies, 3 runs (6 atoms, 720 k-points): from 6 s (bands at 54 k-points) to 31 s (bands at 1,851 k-points) on 4 vCPUs (Intel Xeon), summing to 56 s.", "Together these used 26 vCPU-minutes and 3 s of an H100."]}}